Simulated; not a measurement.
{"formula": "MgSc2Se4", "space_group": "Fd-3m", "property": "point defect", "of": {"defect": "Dy on Sc's site"}, "method": {"name": "HSE06 supercell at one k-point, with the atoms held where r²SCAN left them after a search in PBEsol, and corrected for its size, with the 4f electrons of Dy held in the core, as many as Dy³⁺ has", "program": "VASP 6.6.1, with our DFT code for the band gap and the permittivities, and pydefect 0.10.1 for the correction", "known_error": "This sort of defect wasn't checked systematically, but donors' levels deeper than 0.1 eV were 0.3 eV from measured ones on average, and anion vacancies' 0.5 eV; any level at which the 4f shell of Dy gains or loses an electron is missing, and so is any charge that needs one."}, "notes": ["VASP then ran HSE06 on one of the defect's structures and on the perfect cell, with the atoms held. Those are the states that were stable in r²SCAN or might become so, and the hybrid hasn't tested any other charge. The valence-band top is the perfect cell's highest level, moved by r²SCAN's step from its k-point to the true top, and the gap of 2.0 eV is HSE06's by our DFT code.", "The 4f electrons of Dy are held in the core, so any band edge, level or trapping that they would bring is left out.", "An electron that might trap itself beside it wasn't sought. Only the nearest neighbours are listed, so longer bonds may be left out.", "The remaining notes are on the crystal's structure and ground state.", "The gap in r²SCAN is typically 20 to 30% too narrow, by our tests."], "caution": "The crystal's structure or ground state is in some doubt; see the notes after the results.", "structure": {"origin_choice": 2, "cell": {"a": 11.176}, "sites": [["Mg", "8a", 0.125, 0.125, 0.125], ["Sc", "16d", 0.5, 0.5, 0.5], ["Se", "32e", 0.2575, 0.2575, 0.2575]], "relaxed_in": "r²SCAN", "starting_structure": "a calculated one from the Materials Project"}, "values": {"host_band_gap_eV": 2.03, "stable_charges": [0], "transition_levels": []}, "ground_state": {"method": "r²SCAN", "program": "our DFT code", "energy_above_hull_meV_per_atom": 0, "magnetic_order": "none"}, "notes_on_the_results": {"notes": ["Charges from +2 to −2 were calculated, in a supercell of 56 atoms whose images lie 11.2 Å apart. There, at one mean-value k-point, away from Γ, VASP relaxed 14 defect structures with PBEsol, and then, with r²SCAN, the best at each charge that the defect held. A relaxation stops, often at its first step in the second functional, once it is predicted to gain under 4 meV more in the first or 8 meV in the second, and that gain is counted. One that runs out of steps may have up to 50 meV left. The size correction (after Kumagai and Oba) uses a static permittivity of 14.6.", "The defect is neutral at every Fermi level, with no level found in the gap. No positive state was found to be stable in the gap. No negative state was found to be stable in the gap.", "Counting from the valence-band top, the study from r²SCAN's energies, in the same gap, has no level in the gap.", "At a charge of 0, it has 6 Se at 2.83 Å, where Sc had 6 Se at 2.71 Å.", "The remaining notes are on the crystal's structure and ground state.", "Learned potentials relaxed some other structures of this formula and put them higher, and DFT didn't calculate them, so one may still be lower."]}, "run_times": {"this_property": ["Our DFT code, r²SCAN single point (14 atoms, 3×3×3 k-mesh): 5 s on 4 vCPUs (AMD EPYC 9R45).", "Our DFT code, HSE06 single point (14 atoms, 3×3×3 k-mesh): 29 s on 16 vCPUs (AMD EPYC).", "Our DFT code, r²SCAN single point with band energies (14 atoms, 4×4×4 k-mesh, bands at 4 k-points): 10 s on 4 vCPUs (AMD EPYC).", "Our DFT code, r²SCAN DFPT Γ-point phonons, permittivity and Born charges with their ground state (14 atoms, 4×4×4 k-mesh, further k-points of its own for the field's response): 1.8 min on 4 vCPUs (AMD EPYC 9R45).", "pydefect, finite-size charge corrections, 13 runs: 2 to 4 s each on 4 vCPUs (AMD EPYC), summing to 33 s.", "Its runs, timed or not, include those on the perfect crystal, and the semilocal search for the defect's structures."]}}